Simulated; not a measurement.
{"material": "amorphous Si₉₁Mg₉ oxynitride with 60% N", "nominal_atomic_percent": {"Mg": 3.64, "N": 35.7, "O": 23.8, "Si": 36.85}, "how_its_cells_were_made": "The learned potential PET-MAD-S 1.6 cooled 6 melts of about 101 atoms (starting temperature 3800 to 4200 K) at 84 to 93 K/ps, with its pressure corrected to DFT's, to 45% of their starting temperature, and then to 300 K in a few ps. VASP, in r²SCAN+rVV10 without spin, then relaxed each glass's atoms and volume at 0 K. Springs kept the hot anions from pairing. So fast a quench leaves more disorder than a real glass has, and the composition may really crystallise or unmix.", "cell": "Number 4 of 6. One cell's values scatter about the glass's.", "atoms_in_the_cell": {"Mg": 4, "N": 36, "O": 24, "Si": 37}, "structure": {"method": "A learned potential's quench, last relaxed in r²SCAN+rVV10 by our DFT code.", "cubic_cell_side_angstrom": 10.703, "positions_angstrom": {"Mg": [[5.45, 9.82, 7.42], [6.56, 4.77, 10.67], [10.35, 6.11, 7.12], [2.7, 9.62, 6.79]], "N": [[7.34, 1.2, 3.37], [6.77, 0.96, 7.61], [8.78, 2.94, 7.95], [4.26, 4.45, 3.35], [10.17, 8.07, 3.25], [7.03, 4.04, 4.66], [1.53, 5.09, 7.37], [0.6, 3.59, 1.13], [5.32, 2.34, 5.31], [8.88, 9.75, 1.3], [3.72, 9.33, 3.17], [7.68, 8.05, 10.18], [4.66, 5.5, 5.8], [3.05, 6.67, 9.41], [8.47, 1.77, 5.64], [6.17, 9.52, 1.78], [4.14, 8.07, 0.45], [4.71, 1.27, 2.57], [9.77, 7.78, 5.96], [4.89, 5.45, 0.66], [9.53, 4.59, 5.92], [1.62, 8.9, 5.12], [0.0, 0.9, 0.54], [8.99, 3.14, 0.46], [4.14, 8.29, 5.88], [6.73, 3.02, 9.61], [0.51, 2.51, 6.52], [6.23, 3.71, 2.05], [8.43, 0.84, 9.81], [8.96, 3.65, 3.17], [8.02, 8.36, 7.83], [6.27, 3.48, 7.2], [5.4, 7.53, 8.19], [4.27, 1.61, 9.12], [3.73, 9.53, 8.65], [7.36, 5.58, 8.9]], "O": [[7.91, 9.77, 5.29], [2.93, 1.09, 4.58], [3.3, 3.13, 1.3], [7.8, 7.41, 2.02], [0.46, 2.44, 9.21], [5.22, 7.03, 2.75], [8.53, 6.2, 4.04], [2.52, 0.13, 10.61], [9.77, 5.73, 1.73], [2.35, 5.75, 1.24], [3.09, 2.8, 6.64], [9.91, 0.56, 7.67], [0.84, 9.52, 1.69], [9.83, 10.67, 3.72], [2.32, 4.2, 9.88], [4.19, 0.27, 6.54], [2.85, 6.75, 4.02], [6.77, 7.37, 5.85], [10.14, 6.9, 8.87], [1.86, 0.5, 8.05], [2.09, 0.88, 2.34], [6.67, 1.31, 0.88], [10.1, 9.42, 9.62], [2.07, 4.39, 4.9]], "Si": [[4.09, 8.08, 9.33], [4.78, 8.51, 2.02], [8.61, 4.7, 4.56], [8.45, 0.44, 4.49], [10.11, 9.58, 2.48], [2.25, 5.36, 8.78], [2.16, 4.17, 0.81], [7.5, 4.03, 8.34], [8.47, 1.21, 8.17], [5.63, 4.07, 5.65], [0.57, 1.48, 7.89], [3.12, 8.31, 4.51], [9.12, 6.85, 2.72], [3.38, 5.31, 4.55], [5.21, 7.13, 6.39], [7.7, 2.11, 10.68], [9.21, 8.16, 9.11], [1.44, 0.19, 1.06], [6.23, 0.52, 2.2], [6.8, 2.03, 6.21], [7.0, 7.25, 8.77], [3.19, 0.35, 9.15], [3.86, 1.62, 5.8], [10.57, 2.5, 0.01], [7.56, 8.69, 1.05], [9.75, 4.09, 1.73], [9.57, 2.99, 6.41], [4.56, 3.0, 2.32], [0.13, 8.27, 4.83], [1.76, 3.72, 6.36], [7.33, 3.02, 3.25], [9.52, 10.54, 10.63], [3.57, 6.44, 0.38], [3.37, 0.37, 3.18], [8.16, 8.29, 6.13], [5.25, 5.42, 2.3], [5.67, 2.13, 8.57]]}}, "density": {"method": "The volume that VASP's r²SCAN+rVV10 gave after the learned potential's quench.", "known_error": "It was 4% from the measured density (root mean square) in 45 oxide glasses and dense films.", "g_per_cm3": 2.74}, "thermal_conductivity": {"method": "Calculated by the harmonic theory of Allen and Feldman, in r²SCAN+rVV10 without spin, by our plane-wave PAW DFT code. That relaxed the cell's atoms again at its volume, to 0.003 eV/Å, and found its force constants by perturbation theory, at 500 eV and Γ. They were interpolated to 4×4×4 wavevectors, with the long-ranged forces of the Born charges. A mode's diffusivity sums its couplings to the others by the heat flux, and we gave that sum's delta function a Gaussian's standard deviation of 1.6 meV, which is four spacings of the lower half of the modes. The modes have Bose–Einstein statistics, and the structure is frozen at every temperature. Anharmonicity, the long free paths of sound waves, any electrons' heat and a film's interfaces are left out.", "known_error": "It usually reads low, and it failed its check on films. For about 55 bulk oxide glasses at room temperature, it gave a median 0.8 of the measured value, and 0.65 to 1.1 for eight in ten. About a quarter of those were measured as diffusivities, which we multiplied by our own heat capacities. For 19 oxide and nitride films the median was 0.8 too, but that range was 0.5 to 1.6, and it predicted the changes between one laboratory's films no better than assuming none. In–Zn and In–Ga–Zn oxides read 0.45 to 0.75, and no oxide of Hf or Zr could be checked. Other temperatures are nearly unchecked, and the cold values can be much lower still, as Si₃N₄'s was at 100 K.", "cautions": ["Some of these results are doubtful; see the notes after them."], "at_300_k_w_per_m_k": 1.12, "along_x_y_and_z_at_300_k_w_per_m_k": [1.04, 1.19, 1.14], "by_temperature_w_per_m_k": {"100 K": 0.451, "150 K": 0.697, "200 K": 0.881, "250 K": 1.02, "300 K": 1.12, "400 K": 1.26, "500 K": 1.35, "600 K": 1.41}, "notes_on_the_results": {"cautions": ["In this cell, halving or doubling the Gaussian changes the value at 100 K by 11%."]}}, "dielectric_response": {"method": "Perturbation theory in r²SCAN+rVV10 by our DFT code, on a shifted 2×2×2 mesh, with the ions' part from the harmonic modes at Γ. One soft mode can dominate that part in a cell.", "known_error": "These weren't themselves checked against measurements. In 356 oxide cells both constants were a median 2% above those of a method in VASP, whose static constant erred by about 25% against measured oxides. That one was 1.6 to 1.8 times too high for five of nine films with much La or Zr, and only 0.4 to 0.6 of the four highest measured constants, those of Nb₂O₅, SrTa₂O₆, LaLuO₃ and a bismuth borate.", "electronic_dielectric_constant": 3.3, "static_dielectric_constant": 7.2, "mean_born_charges_e": {"Mg": 2.06, "N": -2.25, "O": -1.88, "Si": 3.19}}, "run_times": ["r²SCAN+rVV10 relaxation, perturbation theory with a field and Allen–Feldman sums in our DFT code (101 atoms): 415 s on 16 vCPUs (Intel Xeon)."]}